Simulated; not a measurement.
{"formula": "Ba2Mn(AsO4)2", "space_group": "P-1", "property": "magnetic ground state among collinear orders", "method": {"name": "r²SCAN+U (U = 1.7 eV on Mn)", "program": "dft", "known_error": "On oxides and halides with a U in our tests, it told rightly whether a magnet has a net moment or is an antiferromagnet in 158 of 184, missed measured ordered moments by 0.3 μB on average, and gave an order to 10 of 11 that really have none. Its competing phases and elements may have used any of our builds. Put on one zero, their energies agreed within 0.13 meV per atom in nine of ten, but about one magnetic run in fifty ended in another state."}, "notes": ["The moments are spins alone, and a site's is that within a sphere whose radius is about 0.4 of its atom's shortest bond.", "In our tests on oxides of divalent Mn or Ni, the gap in r²SCAN with a U was mostly too narrow, by up to 1.8 eV."], "caution": "Some of these results are doubtful; see the notes after them.", "values": {"magnetic_order": "antiferromagnetic", "kind_of_order_is_decided_in_this_method": true, "net_moment_μB_per_formula_unit": 0.0, "site_moments_μB": {"Mn": [4.17, -4.17]}, "list_of_orders": [{"order": "the ground state's order (spins opposed in all of the Mn–Mn pairs at 5.29 Å, all at 5.77 Å and all at 7.24 Å)", "energy_meV_per_magnetic_atom": -1.9}, {"order": "spins opposed in all of the Mn–Mn pairs at 5.29 Å, all at 5.77 Å and none at 7.24 Å", "energy_meV_per_magnetic_atom": -1.9}, {"order": "spins opposed in all of the Mn–Mn pairs at 5.29 Å, none at 5.77 Å and all at 7.24 Å", "energy_meV_per_magnetic_atom": -1.8}, {"order": "spins opposed in all of the Mn–Mn pairs at 5.29 Å, none at 5.77 Å and none at 7.24 Å", "energy_meV_per_magnetic_atom": -1.8}, {"order": "parallel spins", "energy_meV_per_magnetic_atom": 0}]}, "structure": {"cell": {"a": 5.287, "b": 5.771, "c": 7.242, "alpha": 75.2, "beta": 83.93, "gamma": 76.63}, "sites": [["Ba", "2i", 0.2375, 0.518, 0.6932], ["Mn", "1a", 0, 0, 0], ["As", "2i", 0.3624, 0.106, 0.245], ["O", "2i", 0.1726, 0.2658, 0.0564], ["O", "2i", 0.2783, 0.2761, 0.4086], ["O", "2i", 0.2904, 0.825, 0.2999], ["O", "2i", 0.319, 0.8994, 0.8173]], "relaxed_in": "r²SCAN+U (U = 1.7 eV on Mn)", "starting_structure": "a calculated one from the Open Quantum Materials Database"}, "ground_state": {"method": "r²SCAN+U", "program": "dft", "energy_above_hull_meV_per_atom": 65}, "notes_on_the_results": {"notes": ["By their coarse meshes of k-points, the list's energies can be several meV off.", "Another structure of this formula, one from the Materials Project in space group P2_1/c, lies 59 meV per atom below the crystal.", "Spins are opposed in all of the Mn–Mn pairs at 5.29 Å and in all at 5.77 Å. The spins form alternating (111) layers, 4.0 Å apart.", "This is the lowest state found from eight collinear starts. The list's distances and energies, per Mn, are from rougher runs with fewer k-points, on the structure relaxed from parallel spins. With the full k-points, and relaxed only where that promised a gain, this state lies 1.9 meV per Mn below parallel spins. Relaxing this order promised next to no gain, so its structure is the one to which the parallel start relaxed. The list leaves out further states, from −0.1 up."]}}